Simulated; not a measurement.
{"formula": "Sc14HfIn", "space_group": "P4/mmm", "property": "orbital make-up of the electronic states", "method": {"name": "r²SCAN, with Löwdin's projections of the states", "program": "our DFT code", "known_error": "In our tests on 61 crystals, our DFT code and VASP agreed within 0.05 eV on a centre and 1 point on a share nine times in ten, but another choice of orbitals often changes a share by 10 to 60% of itself, and typically moves a centre by 0.1 eV, or by 0.3 for an early metal's d and 0.7 for a metal's p."}, "notes": ["Our DFT code projects the states on free atoms' orbitals, made orthogonal by Löwdin's method, and our own script averages over energy, so counts and shares are approximate.", "A shell's centre is the mean energy of the middle 80% of its filled states, over all its element's atoms, and its marks are the means around their 10% and 90% points. Its count includes its share of the bonds, so a formally empty shell has one too.", "Energies are from the Fermi level, and states are counted down to −17 eV. A shell may have gaps between its marks, so its centre is a mean and needn't be a level. Weight in a distant band can pull a mark far out, and the centre too.", "Densities of states are of both spins, and are converged to about 5%, except beside narrow peaks and in dips. Those at the Fermi level are averaged over about 0.1 eV, so beside a steep edge they take in its tail.", "The rest of the states lies in shells that aren't named, such as most elements' outer s, or in no orbital, as between the atoms. Most metals' empty p shells aren't projected on, so their neighbours' counts and shares take in part of that weight.", "The d shell of Sc is wide enough to take in part of the neighbours' states, so its weight in the filled states and at the Fermi level can be too high.", "These states are calculated without spin–orbit coupling, which would split Hf 5d and In 5p.", "The remaining notes are on the crystal's structure and ground state.", "r²SCAN can give a metal moments that are too large, or that the real one lacks, and can choose the wrong order."], "values": {"filled_shells": {"Sc 3d": {"electrons_per_atom": 1.8, "centre_eV": -0.86, "lower_mark_eV": -2.2, "upper_mark_eV": -0.1}, "Hf 5d": {"electrons_per_atom": 3.1, "centre_eV": -0.99, "lower_mark_eV": -2.1, "upper_mark_eV": -0.3}, "In 5s": {"electrons_per_atom": 1.3, "centre_eV": -5.83, "lower_mark_eV": -6.5, "upper_mark_eV": -3.2}, "In 5p": {"electrons_per_atom": 3.0, "centre_eV": -1.94, "lower_mark_eV": -3.7, "upper_mark_eV": -0.5}}, "states_at_the_fermi_level_per_eV_per_atom": 1.26, "mean_states_per_eV_per_atom_in_ranges_from_the_fermi_level": {"−1.5 to 0 eV": 1.17, "−0.3 to 0 eV": 1.38, "0 to 0.3 eV": 0.89, "0 to 1.5 eV": 1.49}, "shares_at_the_fermi_level_percent": {"Sc 3d": 80, "Hf 5d": 5, "In 5p": 1, "the rest": 14}, "states_at_the_fermi_level_per_eV_per_atom_of_its_element": {"Sc 3d": 1.14, "Hf 5d": 1.08, "In 5s": 0.011, "In 5p": 0.22}}, "structure": {"cell": {"a": 6.499, "c": 9.269}, "sites": [["Sc", "1a", 0, 0, 0], ["Sc", "1c", 0.5, 0.5, 0], ["Sc", "2e", 0, 0.5, 0.5], ["Sc", "2f", 0, 0.5, 0], ["Sc", "8r", 0.2451, 0.2451, 0.2557], ["Hf", "1b", 0, 0, 0.5], ["In", "1d", 0.5, 0.5, 0.5]], "relaxed_in": "r²SCAN", "starting_structure": "a calculated one from the Alexandria database"}, "ground_state": {"method": "r²SCAN", "program": "our DFT code", "energy_above_hull_meV_per_atom": 92, "magnetic_order": "antiferromagnetic"}, "notes_on_the_results": {"notes": ["Within 1.5 eV of the Fermi level the density of states, per eV and atom and averaged over about 0.1 eV, is highest (2.07) at +0.45 eV. Within 1.5 eV of the Fermi level it is lowest (0.77) at +0.15 eV."]}, "run_times": {"this_property": ["Our DFT code, r²SCAN single point with density of states (32 atoms, 4×4×4 k-mesh, 7×7×7 k-mesh for the density of states, spin-polarised): 2.5 min on 16 vCPUs (AMD EPYC)."]}}